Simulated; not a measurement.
{"material": "amorphous Zn₅₀Si₃₀W₂₀ oxide", "nominal_atomic_percent": {"O": 62.96, "Si": 11.11, "W": 7.41, "Zn": 18.52}, "how_its_cells_were_made": "The learned potential PET-MAD-S 1.6 cooled 6 melts of about 99 atoms (starting temperature 3500 to 3900 K) at 76 to 85 K/ps, with its pressure corrected to DFT's, to 45% of their starting temperature, and then to 300 K in a few ps. VASP, in r²SCAN+rVV10 without spin, then relaxed each glass's atoms and volume at 0 K. Springs kept the hot anions from pairing. So fast a quench leaves more disorder than a real glass has, and the composition may really crystallise or unmix.", "cell": "Number 4 of 6. One cell's values scatter about the glass's.", "atoms_in_the_cell": {"O": 61, "Si": 11, "W": 7, "Zn": 18}, "structure": {"method": "A learned potential's quench, last relaxed in r²SCAN+rVV10 by our DFT code.", "cubic_cell_side_angstrom": 10.817, "positions_angstrom": {"O": [[3.89, 6.22, 1.64], [7.5, 5.88, 1.19], [4.6, 3.75, 3.64], [8.04, 10.33, 7.1], [0.36, 3.89, 8.45], [5.1, 8.53, 7.11], [4.28, 9.23, 4.74], [8.17, 7.86, 3.42], [9.98, 6.19, 2.42], [5.22, 0.27, 6.48], [1.75, 0.89, 5.03], [8.05, 9.75, 1.26], [5.63, 5.48, 7.94], [1.65, 1.28, 9.46], [6.92, 10.26, 3.78], [7.59, 7.17, 6.42], [10.2, 3.2, 3.03], [8.3, 4.69, 3.81], [1.27, 7.44, 1.29], [9.79, 6.01, 7.75], [10.75, 6.47, 5.16], [1.15, 4.32, 5.11], [2.65, 9.44, 2.45], [1.21, 9.17, 5.02], [2.81, 10.09, 6.86], [9.85, 8.43, 7.08], [3.96, 2.92, 5.98], [1.21, 4.24, 1.02], [4.48, 5.57, 5.46], [3.48, 8.34, 0.18], [8.72, 4.46, 9.48], [6.64, 9.64, 9.79], [5.6, 8.29, 1.75], [7.35, 1.48, 10.53], [9.87, 10.63, 9.8], [8.92, 3.71, 6.93], [6.6, 2.4, 2.45], [2.98, 5.56, 9.76], [5.87, 4.04, 10.38], [7.93, 1.89, 5.31], [6.79, 2.42, 7.77], [9.13, 0.77, 2.89], [10.44, 2.13, 0.39], [0.06, 10.74, 6.82], [1.28, 9.74, 0.09], [1.21, 0.9, 1.57], [9.33, 9.77, 4.88], [6.45, 3.92, 5.68], [2.1, 6.2, 6.84], [9.67, 7.58, 0.2], [4.26, 0.94, 3.49], [6.05, 6.19, 3.52], [4.75, 0.95, 9.42], [3.89, 3.47, 8.67], [2.32, 6.5, 4.12], [5.33, 6.67, 10.33], [2.08, 2.62, 3.04], [5.31, 0.3, 1.34], [10.3, 8.88, 2.51], [3.94, 2.6, 0.97], [8.09, 7.67, 8.9]], "Si": [[1.47, 5.9, 5.42], [4.33, 9.73, 6.31], [10.43, 7.49, 1.61], [2.2, 8.8, 1.03], [4.9, 4.04, 5.3], [8.81, 7.24, 7.46], [9.72, 4.45, 8.17], [1.45, 10.44, 6.0], [4.69, 7.41, 0.81], [7.56, 2.99, 6.45], [9.5, 9.91, 6.51]], "W": [[0.69, 2.8, 1.9], [7.69, 6.18, 2.93], [4.79, 5.06, 9.41], [6.03, 0.33, 10.52], [8.54, 9.93, 2.95], [0.46, 0.58, 10.57], [4.84, 2.28, 2.48]], "Zn": [[6.78, 8.96, 7.92], [8.7, 9.11, 10.26], [8.38, 6.2, 10.32], [10.43, 8.17, 4.49], [4.85, 1.98, 7.51], [5.19, 9.66, 3.0], [4.1, 5.94, 3.51], [10.26, 4.95, 4.04], [2.17, 2.75, 5.16], [5.71, 6.74, 6.37], [1.83, 5.02, 8.24], [2.68, 8.34, 4.13], [3.26, 2.24, 9.98], [2.27, 5.76, 0.72], [8.3, 2.55, 3.49], [2.27, 0.4, 3.21], [6.95, 0.24, 5.6], [7.38, 3.12, 9.52]]}}, "density": {"method": "The volume that VASP's r²SCAN+rVV10 gave after the learned potential's quench.", "known_error": "It was 4% from the measured density (root mean square) in 45 oxide glasses and dense films.", "g_per_cm3": 4.92}, "thermal_conductivity": {"method": "Calculated by the harmonic theory of Allen and Feldman, in r²SCAN+rVV10 without spin, by our plane-wave PAW DFT code. That relaxed the cell's atoms again at its volume, to 0.003 eV/Å, and found its force constants by perturbation theory, at 500 eV and Γ. They were interpolated to 4×4×4 wavevectors, with the long-ranged forces of the Born charges. A mode's diffusivity sums its couplings to the others by the heat flux, and we gave that sum's delta function a Gaussian's standard deviation of 1.2 meV, which is four spacings of the lower half of the modes. The modes have Bose–Einstein statistics, and the structure is frozen at every temperature. Anharmonicity, the long free paths of sound waves, any electrons' heat and a film's interfaces are left out.", "known_error": "It usually reads low, and it failed its check on films. For about 55 bulk oxide glasses at room temperature, it gave a median 0.8 of the measured value, and 0.65 to 1.1 for eight in ten. About a quarter of those were measured as diffusivities, which we multiplied by our own heat capacities. For 19 oxide and nitride films the median was 0.8 too, but that range was 0.5 to 1.6, and it predicted the changes between one laboratory's films no better than assuming none. In–Zn and In–Ga–Zn oxides read 0.45 to 0.75, and no oxide of Hf or Zr could be checked. Other temperatures are nearly unchecked, and the cold values can be much lower still, as Si₃N₄'s was at 100 K.", "at_300_k_w_per_m_k": 0.545, "along_x_y_and_z_at_300_k_w_per_m_k": [0.587, 0.566, 0.483], "by_temperature_w_per_m_k": {"100 K": 0.323, "150 K": 0.413, "200 K": 0.472, "250 K": 0.514, "300 K": 0.545, "400 K": 0.588, "500 K": 0.615, "600 K": 0.632}}, "dielectric_response": {"method": "Perturbation theory in r²SCAN+rVV10 by our DFT code, on a shifted 2×2×2 mesh, with the ions' part from the harmonic modes at Γ. One soft mode can dominate that part in a cell.", "known_error": "These weren't themselves checked against measurements. In 356 oxide cells both constants were a median 2% above those of a method in VASP, whose static constant erred by about 25% against measured oxides. That one was 1.6 to 1.8 times too high for five of nine films with much La or Zr, and only 0.4 to 0.6 of the four highest measured constants, those of Nb₂O₅, SrTa₂O₆, LaLuO₃ and a bismuth borate.", "electronic_dielectric_constant": 3.21, "static_dielectric_constant": 9.15, "mean_born_charges_e": {"O": -1.79, "Si": 3.27, "W": 4.67, "Zn": 2.24}}, "run_times": ["r²SCAN+rVV10 relaxation, perturbation theory with a field and Allen–Feldman sums in our DFT code (97 atoms): 460 s on 16 vCPUs (AMD EPYC)."]}